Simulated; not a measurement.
{"formula": "Y2RuIrAl", "space_group": "Imm2", "property": "optical response and colour of a metal", "method": {"name": "r²SCAN", "program": "dft", "known_error": "In our tests on 21 metals, its reflectance near 633 nm missed the measured one by 4 percentage points in the median, but by 19 to 28 in copper, TiN and AuAl₂, and in an earlier test by 38 in VN."}, "notes": ["The spectrum is that of independent particles, without local fields or spin–orbit coupling. The free electrons' damping isn't calculated, but taken as 0.1 eV. The transitions between bands are smeared by 0.1 eV, and their lifetimes, which would smooth peaks and dips, are left out.", "A reflectance is a flat surface's at normal incidence, and the colour is that of its mirror reflection in daylight. They and ε are means over polarisations. The film is free-standing and has that mean ε, and the sunlight is AM1.5G. The sphere is far smaller than the wavelength, and a value for a range is a mean over photon energy. The dip is the lowest clear local minimum from 390 to 750 nm, and its place is only rough.", "The lowest plasmon is taken as the first energy at which ε₁ rises through zero with an ε₂ under 2, or under 5 if that zero is sharp. The strongest peak of energy loss can lie far higher. Over 8 eV ε₁ often grazes zero, so the plasmon can be many eV wide, and another zero could have counted. Its energy hasn't been tested against measurement."], "structure": {"cell": {"a": 4.007, "b": 8.531, "c": 5.866}, "sites": [["Y", "4d", 0, 0.2985, 0], ["Ru", "2a", 0, 0, 0.2663], ["Ir", "2a", 0, 0, 0.7384], ["Al", "2b", 0, 0.5, 0.5048]], "relaxed_in": "r²SCAN", "starting_structure": "a calculated one from the Open Quantum Materials Database"}, "values": {"unscreened_plasma_energy_of_free_electrons_eV": 3.76, "least_unscreened_plasma_energy_over_polarisations_eV": 2.91, "polarisation_of_plasmon_and_onset": "along a", "lowest_plasmon_eV": 12.99, "interband_onset_eV": null, "reflectance_percent": {"450 nm": 47, "550 nm": 46, "633 nm": 51, "650 nm": 52}, "permittivity_at_633_nm": {"ε1": 1.5, "ε2": 16}, "dip_in_reflectance": {"wavelength_nm": 520, "reflectance_percent": 44}, "interband_ε2": {"0.5 eV": 39, "0.75 eV": 49, "1 eV": 34, "1.25 eV": 24, "1.5 eV": 21, "2 eV": 16, "3 eV": 17, "5 eV": 7.0}, "colour_CIELAB": {"L*": 74, "a*": 5, "b*": 0, "C*": 5}, "sunlight_absorbed_by_an_opaque_piece_percent": 45, "daylight_through_a_10_nm_film_percent": 30, "width_of_hyperbolic_range_eV": 0.0, "absorption_of_a_small_sphere_in_water_um2_per_um3": {"400 to 700 nm": 14, "700 to 1350 nm": 5.5}, "mean_interband_ε2_from_800_to_2500_nm": 34}, "ground_state": {"method": "r²SCAN", "program": "dft", "energy_above_hull_meV_per_atom": 0, "magnetic_order": "none"}, "notes_on_the_results": {"notes": ["The free electrons' plasma energy is 3.76 eV (4.9 along a, 2.9 along b and 3.1 along c). The plasmon is given for light polarised along a, where the crystal conducts best. That polarisation's ε₁ first rises through zero at 2.39 eV, but with an ε₂ of 12 that is too damped to count as a plasmon. The lowest zero that is sharp, or has little loss, is the plasmon at 12.99 eV.", "Up to 8 eV, the mean ε₂ of the transitions between bands has local peaks of 49 at 0.7 eV and 17 at 3.0 eV. For light polarised along a, the ε₂ of the transitions between bands is already over 1 at 0.3 eV, the lowest energy that is looked at, so no onset is given. A clear window, in which it stays under 1 just above the plasmon, is looked for only where the plasmon lies under 5 eV.", "At 633 nm, by axis, ε is −7.3 + 14i along a, 6.4 + 16i along b and 5.3 + 18i along c. Depending on the polarisation, it reflects 61% along a, 45% along b and 48% along c, a contrast of 15 points by the unrounded values.", "The absorption of a small sphere of it in water has no strong, clear peak between 0.5 and 5 eV, but rises to 72 μm² per μm³ by 5 eV. The sphere's plasmon needs ε₁ near −3.5 and a small ε₂.", "From 0.42 eV to 2.39 eV, ε₁ is negative for one polarisation and positive for another, and that is the widest of several such stretches. But to count as hyperbolic it has to be larger in size than ε₂ in both, and no such range is 0.05 eV wide. Within that stretch it comes nearest at 0.53 eV, where ε is −37 + 81i along a, 13 + 41i along b and 12 + 27i along c."]}, "run_times": {"this_property": ["r²SCAN single point with independent-particle optics (5 atoms, 576 k-points, 50 empty bands): 5.2 min on 4 vCPUs (AMD EPYC)."]}}